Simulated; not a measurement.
{"formula": "CaMg2Ru", "space_group": "Cmcm", "property": "optical response and colour of a metal", "method": {"name": "r²SCAN", "program": "dft", "known_error": "In our tests on 21 metals, its reflectance near 633 nm missed the measured one by 4 percentage points in the median, but by 19 to 28 in copper, TiN and AuAl₂, and in an earlier test by 38 in VN."}, "notes": ["The spectrum is that of independent particles, without local fields or spin–orbit coupling. The free electrons' damping isn't calculated, but taken as 0.1 eV. The transitions between bands are smeared by 0.1 eV, and their lifetimes, which would smooth peaks and dips, are left out.", "A reflectance is a flat surface's at normal incidence, and the colour is that of its mirror reflection in daylight. They and ε are means over polarisations. The film is free-standing and has that mean ε, and the sunlight is AM1.5G. The sphere is far smaller than the wavelength, and a value for a range is a mean over photon energy. The dip is the lowest clear local minimum from 390 to 750 nm, and its place is only rough.", "The lowest plasmon is taken as the first energy at which ε₁ rises through zero with an ε₂ under 2, or under 5 if that zero is sharp. The strongest peak of energy loss can lie far higher."], "values": {"unscreened_plasma_energy_of_free_electrons_eV": 3.7, "least_unscreened_plasma_energy_over_polarisations_eV": 3.31, "polarisation_of_plasmon_and_onset": "along c", "lowest_plasmon_eV": 6.5, "interband_onset_eV": null, "reflectance_percent": {"450 nm": 60, "550 nm": 60, "633 nm": 56, "650 nm": 56}, "permittivity_at_633_nm": {"ε1": -2.9, "ε2": 18}, "dip_in_reflectance": {"wavelength_nm": 660, "reflectance_percent": 56}, "interband_ε2": {"0.5 eV": 58, "0.75 eV": 43, "1 eV": 28, "1.25 eV": 28, "1.5 eV": 22, "2 eV": 18, "3 eV": 10, "5 eV": 3.2}, "plasmonic_quality_−ε1/ε2_at_633_nm": 0.16, "colour_CIELAB": {"L*": 81, "a*": -1, "b*": -1, "C*": 1}, "sunlight_absorbed_by_an_opaque_piece_percent": 39, "daylight_through_a_10_nm_film_percent": 26, "width_of_hyperbolic_range_eV": 0.0, "absorption_of_a_small_sphere_in_water_um2_per_um3": {"400 to 700 nm": 17, "700 to 1350 nm": 5.9}, "mean_interband_ε2_from_800_to_2500_nm": 35}, "structure": {"cell": {"a": 4.259, "b": 10.268, "c": 8.083}, "sites": [["Ca", "4c", 0, 0.0554, 0.25], ["Mg", "8f", 0, 0.3373, 0.0629], ["Ru", "4c", 0, 0.7647, 0.25]], "relaxed_in": "r²SCAN", "starting_structure": "a calculated one from the Alexandria database"}, "ground_state": {"method": "r²SCAN", "program": "dft", "energy_above_hull_meV_per_atom": 135, "magnetic_order": "none"}, "notes_on_the_results": {"notes": ["The free electrons' plasma energy is 3.70 eV (3.3 along a, 3.7 along b and 4.0 along c). The plasmon is given for light polarised along c, where the crystal conducts best. With the transitions between bands, the lowest plasmon lies at 6.50 eV, where that polarisation's ε₁ rises through zero and ε₂, with the free electrons' part, is 1.9. By axis, the lowest plasmons are: 7.91 eV (a zero at 0.36 eV is too damped) along a, none under 8 eV (a zero at 1.02 eV is too damped) along b and 6.50 eV along c.", "For light polarised along c, the ε₂ of the transitions between bands is already over 1 at 0.3 eV, the lowest energy that is looked at, so no onset is given. A clear window, in which it stays under 1 just above the plasmon, is looked for only where the plasmon lies under 5 eV.", "At 633 nm, by axis, ε is −4.1 + 18i along a, 5.6 + 16i along b and −10 + 20i along c. Depending on the polarisation, it reflects 57% along a, 46% along b and 65% along c, a contrast of 19 points.", "The absorption of a small sphere of it in water has no strong, clear peak between 0.5 and 5 eV, but rises to 119 μm² per μm³ by 5 eV. The sphere's plasmon needs ε₁ near −3.5 and a small ε₂.", "From 1.02 eV to 2.65 eV, ε₁ is negative for one polarisation and positive for another, and that is the widest of several such stretches. But to count as hyperbolic it has to be larger in size than ε₂ in both, and no such range is 0.05 eV wide. Within that stretch it comes nearest at 1.92 eV, where ε is −4.6 + 18i along a, 5.6 + 16i along b and −9.6 + 20i along c."]}, "run_times": {"this_property": ["r²SCAN single point with independent-particle optics (8 atoms, 400 k-points, 200-point k-mesh for the optics, 119 bands, k·p interpolation between the k-points): 2.3 min on 4 vCPUs (Intel Xeon)."]}}